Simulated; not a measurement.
{"formula": "Ba2Sr2Au", "space_group": "P4/mmm", "property": "electric field gradients and quadrupole couplings", "method": {"name": "r²SCAN", "program": "dft", "known_error": "These runs use's own PAW data, which differ from the ground state's."}, "notes": ["The gradients are for atoms at rest. Vzz is the tensor's principal value of largest size. A coupling is the size of eQVzz/h, for the isotope's tabulated quadrupole moment Q (Stone, IAEA, INDC(NDS)-0833, 2021). A site's number counts its element's sites in the structure's order.", "Spin–orbit coupling is left out, which can move the gradients at and beside Au. In our tests it moved some heavy elements' by next to nothing, and Bi's in Bi₂Se₃ by over half."], "caution": "Some of these results are doubtful; see the notes after them.", "values": {"sites": {"Ba1": {"Vzz_1e21_V_per_m2": -8.31, "asymmetry": 0.0, "isotope": "137Ba", "quadrupole_coupling_size_MHz": 47.4, "highest_NQR_line_MHz": 23.7}, "Ba2": {"Vzz_1e21_V_per_m2": -0.48, "asymmetry": 0.0, "isotope": "137Ba", "quadrupole_coupling_size_MHz": 2.75, "highest_NQR_line_MHz": 1.37}, "Sr": {"Vzz_1e21_V_per_m2": -6.4, "asymmetry": 0.03, "isotope": "87Sr", "quadrupole_coupling_size_MHz": 47.2, "highest_NQR_line_MHz": 7.87}, "Au": {"Vzz_1e21_V_per_m2": 9.0, "asymmetry": 0.0, "Vzz_axis": "along c (towards a neighbouring Ba)", "isotope": "197Au", "quadrupole_coupling_size_MHz": 119, "highest_NQR_line_MHz": 59.5}}}, "structure": {"cell": {"a": 6.298, "c": 6.476}, "sites": [["Ba", "1a", 0, 0, 0], ["Ba", "1c", 0.5, 0.5, 0], ["Sr", "2e", 0, 0.5, 0.5], ["Au", "1b", 0, 0, 0.5]], "relaxed_in": "r²SCAN", "starting_structure": "a calculated one from the Alexandria database"}, "ground_state": {"method": "r²SCAN", "program": "dft", "energy_above_hull_meV_per_atom": null, "magnetic_order": null}, "notes_on_the_results": {"notes": ["By Löwdin's projections in the DFT code, Au's d orbitals hold 9.68 electrons, and dxy + dx²−y² − (dxz + dyz)/2 − dz² is 0.00, with z along the axis of Vzz. These counts move charge from anions to cations, so they compare only between sites with like neighbours, and to about 0.03 electron. A positive imbalance makes Vzz more positive, but uneven p orbitals, which aren't counted, often outweigh it.", "The gradient at Au is less sure than the known error says. Those of linear gold(I) were 11 to 38% too small, and those of square-planar gold(III) up to 1.9 mm/s off, most of all where the measured one is near zero.", "At Ba1, Ba2 and Sr, a coarser mesh of k-points may change the gradient by up to a quarter, or by 0.04 × 10²¹ V/m² where it is small.", "The remaining notes are on the crystal's structure and ground state.", "We don't give the energy above the hull, which is in doubt."]}, "run_times": {"this_property": ["r²SCAN single point with electric field gradients (5 atoms, 1,458 k-points): 53 s on 4 vCPUs (Intel Xeon).", "r²SCAN single point with electric field gradients on a coarser k-mesh as a check (5 atoms, 686 k-points): 19 s on 4 vCPUs (Intel Xeon).", "r²SCAN single point (5 atoms, 320 k-points): 11 s on 4 vCPUs (AMD EPYC).", "Together these used 5.5 vCPU-minutes."]}}